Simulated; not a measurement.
{"series": "Responses to fields and strains: GaN with 16 X on cation sites and 8 Ta on cation sites, in a cell of 48 formula units, stress-free", "what_changes": "the element X", "about": "These values are gathered from the members' own records, and the series may have further members that aren't given here. A pair of members is compared in the methods that have both. The methods disagree on it if two put it in opposite orders, each by more than any stated margin, and it's otherwise too close to tell if one is within that margin. Signs are counted likewise. A percentage is null where the mean size is within the margin. Agreement between methods doesn't show that they're right.", "quantities": [{"quantity": "the wurtzite phase's static permittivity along c", "methods_and_checks": ["DFT, for one domain at 0 K, from structures that the learned potential PET-MAD proposed. Each functional has its own relaxations. Against measurements, the static permittivity of stress-free cells in r²SCAN+rVV10 had errors of +0 to +1% (2 values) in GaN."], "members": [{"member": "Mg", "r²SCAN+rVV10": 12.47, "r²SCAN": 12.47, "PBEsol": 13.44, "LDA": 13.21, "HSE06": 12.28}, {"member": "Ca", "r²SCAN+rVV10": 14.33, "r²SCAN": 15.49, "PBEsol": 15.38, "LDA": 15.06, "HSE06": 16.42}, {"member": "Zn", "r²SCAN+rVV10": 14.11, "r²SCAN": 14.23, "PBEsol": 15.33, "LDA": 14.92, "HSE06": 13.91}], "agreement": {"margin": 0.05, "all methods": {"on_each_member's_sign": {"agree": 3, "disagree": 0}, "on_each_pair's_order": {"agree": 2, "disagree": 0, "too_close_to_tell": 1}}, "r²SCAN against r²SCAN+rVV10": {"on_each_member's_sign": {"agree": 3, "disagree": 0}, "on_each_pair's_order": {"agree": 3, "disagree": 0}, "mean_difference": 0.427, "mean_absolute_difference_as_percent_of_the_mean_size": 3.1, "mean_absolute_difference_in_changes_between_members_as_percent_of_their_mean_size": 62.4}, "PBEsol against r²SCAN+rVV10": {"on_each_member's_sign": {"agree": 3, "disagree": 0}, "on_each_pair's_order": {"agree": 2, "disagree": 0, "too_close_to_tell": 1}, "mean_difference": 1.08, "mean_absolute_difference_as_percent_of_the_mean_size": 7.9, "mean_absolute_difference_in_changes_between_members_as_percent_of_their_mean_size": 13.4}, "LDA against r²SCAN+rVV10": {"on_each_member's_sign": {"agree": 3, "disagree": 0}, "on_each_pair's_order": {"agree": 3, "disagree": 0}, "mean_difference": 0.76, "mean_absolute_difference_as_percent_of_the_mean_size": 5.6, "mean_absolute_difference_in_changes_between_members_as_percent_of_their_mean_size": 4.3}, "HSE06 against r²SCAN+rVV10": {"on_each_member's_sign": {"agree": 3, "disagree": 0}, "on_each_pair's_order": {"agree": 3, "disagree": 0}, "mean_difference": 0.567, "mean_absolute_difference_as_percent_of_the_mean_size": 6.1, "mean_absolute_difference_in_changes_between_members_as_percent_of_their_mean_size": 123.1}}}, {"quantity": "the wurtzite phase's e33, in C/m²", "methods_and_checks": ["DFT, for one domain at 0 K, from structures that the learned potential PET-MAD proposed. Each functional has its own relaxations. This quantity wasn't checked against measurements in GaN."], "members": [{"member": "Mg", "r²SCAN+rVV10": 1.78, "r²SCAN": 1.62, "PBEsol": 1.77, "LDA": 1.99, "HSE06": 1.64}, {"member": "Ca", "r²SCAN+rVV10": 1.36, "r²SCAN": 0.75, "PBEsol": 1.19, "LDA": 1.85, "HSE06": -0.15}, {"member": "Zn", "r²SCAN+rVV10": 1.41, "r²SCAN": 1.24, "PBEsol": 1.41, "LDA": 1.63, "HSE06": 1.21}], "agreement": {"margin": 0.015, "all methods": {"on_each_member's_sign": {"agree": 2, "disagree": 1}, "on_each_pair's_order": {"agree": 2, "disagree": 1}}, "r²SCAN against r²SCAN+rVV10": {"on_each_member's_sign": {"agree": 3, "disagree": 0}, "on_each_pair's_order": {"agree": 3, "disagree": 0}, "mean_difference": -0.313, "mean_absolute_difference_as_percent_of_the_mean_size": 20.7, "mean_absolute_difference_in_changes_between_members_as_percent_of_their_mean_size": 107.1}, "PBEsol against r²SCAN+rVV10": {"on_each_member's_sign": {"agree": 3, "disagree": 0}, "on_each_pair's_order": {"agree": 3, "disagree": 0}, "mean_difference": -0.06, "mean_absolute_difference_as_percent_of_the_mean_size": 4.0, "mean_absolute_difference_in_changes_between_members_as_percent_of_their_mean_size": 40.5}, "LDA against r²SCAN+rVV10": {"on_each_member's_sign": {"agree": 3, "disagree": 0}, "on_each_pair's_order": {"agree": 2, "disagree": 1}, "mean_difference": 0.307, "mean_absolute_difference_as_percent_of_the_mean_size": 20.2, "mean_absolute_difference_in_changes_between_members_as_percent_of_their_mean_size": 66.7}, "HSE06 against r²SCAN+rVV10": {"on_each_member's_sign": {"agree": 2, "disagree": 1}, "on_each_pair's_order": {"agree": 3, "disagree": 0}, "mean_difference": -0.617, "mean_absolute_difference_as_percent_of_the_mean_size": 40.7, "mean_absolute_difference_in_changes_between_members_as_percent_of_their_mean_size": 326.2}}}, {"quantity": "the wurtzite phase's d33 with its plane clamped, in pm/V", "methods_and_checks": ["DFT, for one domain at 0 K, from structures that the learned potential PET-MAD proposed. Each functional has its own relaxations. This quantity wasn't checked against measurements in GaN."], "members": [{"member": "Mg", "r²SCAN+rVV10": 8.93, "r²SCAN": 8.01, "PBEsol": 9.5, "LDA": 10.39, "HSE06": 8.24}, {"member": "Ca", "note": "Its own record lists a doubt. The wurtzite phase's softest strain has a modulus of 11 GPa in r²SCAN+rVV10, 28 GPa in r²SCAN, 30 GPa in PBEsol, 40 GPa in LDA and 28 GPa in HSE06, so the constants d that involve it are uncertain.", "r²SCAN+rVV10": 14.7, "r²SCAN": 7.35, "PBEsol": 12.26, "LDA": 14.26, "HSE06": -1.77}, {"member": "Zn", "r²SCAN+rVV10": 5.59, "r²SCAN": 4.95, "PBEsol": 5.92, "LDA": 6.44, "HSE06": 4.94}], "agreement": {"margin": 0.05, "all methods": {"on_each_member's_sign": {"agree": 2, "disagree": 1}, "on_each_pair's_order": {"agree": 1, "disagree": 2}}, "r²SCAN against r²SCAN+rVV10": {"on_each_member's_sign": {"agree": 3, "disagree": 0}, "on_each_pair's_order": {"agree": 2, "disagree": 1}, "mean_difference": -2.97, "mean_absolute_difference_as_percent_of_the_mean_size": 30.5, "mean_absolute_difference_in_changes_between_members_as_percent_of_their_mean_size": 73.7}, "PBEsol against r²SCAN+rVV10": {"on_each_member's_sign": {"agree": 3, "disagree": 0}, "on_each_pair's_order": {"agree": 3, "disagree": 0}, "mean_difference": -0.513, "mean_absolute_difference_as_percent_of_the_mean_size": 11.4, "mean_absolute_difference_in_changes_between_members_as_percent_of_their_mean_size": 33.0}, "LDA against r²SCAN+rVV10": {"on_each_member's_sign": {"agree": 3, "disagree": 0}, "on_each_pair's_order": {"agree": 3, "disagree": 0}, "mean_difference": 0.623, "mean_absolute_difference_as_percent_of_the_mean_size": 9.4, "mean_absolute_difference_in_changes_between_members_as_percent_of_their_mean_size": 20.9}, "HSE06 against r²SCAN+rVV10": {"on_each_member's_sign": {"agree": 2, "disagree": 1}, "on_each_pair's_order": {"agree": 1, "disagree": 2}, "mean_difference": -5.94, "mean_absolute_difference_as_percent_of_the_mean_size": 61.0, "mean_absolute_difference_in_changes_between_members_as_percent_of_their_mean_size": 173.7}}}, {"quantity": "the wurtzite phase's thickness coupling kt², in %", "methods_and_checks": ["DFT, for one domain at 0 K, from structures that the learned potential PET-MAD proposed. Each functional has its own relaxations. This quantity wasn't checked against measurements in GaN."], "members": [{"member": "Mg", "r²SCAN+rVV10": 12.6, "r²SCAN": 10.5, "PBEsol": 12.4, "LDA": 15.0, "HSE06": 11.1}, {"member": "Ca", "r²SCAN+rVV10": 13.6, "r²SCAN": 3.9, "PBEsol": 9.7, "LDA": 16.5, "HSE06": 0.2}, {"member": "Zn", "r²SCAN+rVV10": 5.9, "r²SCAN": 4.7, "PBEsol": 5.8, "LDA": 7.3, "HSE06": 4.6}], "agreement": {"margin": 0.15, "all methods": {"on_each_member's_sign": {"agree": 3, "disagree": 0}, "on_each_pair's_order": {"agree": 1, "disagree": 2}}, "r²SCAN against r²SCAN+rVV10": {"on_each_member's_sign": {"agree": 3, "disagree": 0}, "on_each_pair's_order": {"agree": 1, "disagree": 2}, "mean_difference": -4.33, "mean_absolute_difference_as_percent_of_the_mean_size": 40.5, "mean_absolute_difference_in_changes_between_members_as_percent_of_their_mean_size": 110.4}, "PBEsol against r²SCAN+rVV10": {"on_each_member's_sign": {"agree": 3, "disagree": 0}, "on_each_pair's_order": {"agree": 2, "disagree": 1}, "mean_difference": -1.4, "mean_absolute_difference_as_percent_of_the_mean_size": 13.1, "mean_absolute_difference_in_changes_between_members_as_percent_of_their_mean_size": 49.4}, "LDA against r²SCAN+rVV10": {"on_each_member's_sign": {"agree": 3, "disagree": 0}, "on_each_pair's_order": {"agree": 3, "disagree": 0}, "mean_difference": 2.23, "mean_absolute_difference_as_percent_of_the_mean_size": 20.9, "mean_absolute_difference_in_changes_between_members_as_percent_of_their_mean_size": 19.5}, "HSE06 against r²SCAN+rVV10": {"on_each_member's_sign": {"agree": 3, "disagree": 0}, "on_each_pair's_order": {"agree": 1, "disagree": 2}, "mean_difference": -5.4, "mean_absolute_difference_as_percent_of_the_mean_size": 50.5, "mean_absolute_difference_in_changes_between_members_as_percent_of_their_mean_size": 157.1}}}, {"quantity": "the wurtzite phase's C33, in GPa", "methods_and_checks": ["DFT, for one domain at 0 K, from structures that the learned potential PET-MAD proposed. Each functional has its own relaxations. Against measurements, the stiffness of stress-free cells in r²SCAN+rVV10 had errors of −2 to +5% (5 values) in GaN."], "members": [{"member": "Mg", "r²SCAN+rVV10": 200.0, "r²SCAN": 202.0, "PBEsol": 186.0, "LDA": 191.0, "HSE06": 199.0}, {"member": "Ca", "r²SCAN+rVV10": 92.0, "r²SCAN": 102.0, "PBEsol": 97.0, "LDA": 129.0, "HSE06": 84.0}, {"member": "Zn", "r²SCAN+rVV10": 253.0, "r²SCAN": 252.0, "PBEsol": 239.0, "LDA": 253.0, "HSE06": 245.0}], "agreement": {"margin": 1.5, "all methods": {"on_each_member's_sign": {"agree": 3, "disagree": 0}, "on_each_pair's_order": {"agree": 3, "disagree": 0}}, "r²SCAN against r²SCAN+rVV10": {"on_each_member's_sign": {"agree": 3, "disagree": 0}, "on_each_pair's_order": {"agree": 3, "disagree": 0}, "mean_difference": 3.67, "mean_absolute_difference_as_percent_of_the_mean_size": 2.4, "mean_absolute_difference_in_changes_between_members_as_percent_of_their_mean_size": 6.8}, "PBEsol against r²SCAN+rVV10": {"on_each_member's_sign": {"agree": 3, "disagree": 0}, "on_each_pair's_order": {"agree": 3, "disagree": 0}, "mean_difference": -7.67, "mean_absolute_difference_as_percent_of_the_mean_size": 6.1, "mean_absolute_difference_in_changes_between_members_as_percent_of_their_mean_size": 11.8}, "LDA against r²SCAN+rVV10": {"on_each_member's_sign": {"agree": 3, "disagree": 0}, "on_each_pair's_order": {"agree": 3, "disagree": 0}, "mean_difference": 9.33, "mean_absolute_difference_as_percent_of_the_mean_size": 8.4, "mean_absolute_difference_in_changes_between_members_as_percent_of_their_mean_size": 28.6}, "HSE06 against r²SCAN+rVV10": {"on_each_member's_sign": {"agree": 3, "disagree": 0}, "on_each_pair's_order": {"agree": 3, "disagree": 0}, "mean_difference": -5.67, "mean_absolute_difference_as_percent_of_the_mean_size": 3.1, "mean_absolute_difference_in_changes_between_members_as_percent_of_their_mean_size": 4.3}}}]}